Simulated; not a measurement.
{"formula": "Cs7Co4F15", "space_group": "P2_1/c", "property": "band gap", "method": {"name": "HSE06, without phonons or spin–orbit coupling", "program": "dft", "known_error": "In our tests on 44 magnetic insulators of 3d metals, HSE06 missed the measured gap, mostly an edge of absorption, by 0.7 eV on average, and was usually too wide."}, "notes": ["Excitations within a partly filled d shell can absorb light far below this gap.", "The remaining notes are on the crystal's structure and ground state.", "r²SCAN+U can choose the wrong magnetic order, or give one to a crystal that really has none."], "structure": {"cell": {"a": 7.899, "b": 10.956, "c": 11.605, "beta": 92.88}, "sites": [["Cs", "2a", 0, 0, 0], ["Cs", "4e", 0.1604, 0.1539, 0.3042], ["Cs", "4e", 0.33, 0.0037, 0.6661], ["Cs", "4e", 0.4975, 0.181, 0.0293], ["Co", "4e", 0.0764, 0.6632, 0.9283], ["Co", "4e", 0.2612, 0.6722, 0.727], ["F", "2c", 0, 0, 0.5], ["F", "4e", 0.0199, 0.6022, 0.7589], ["F", "4e", 0.1507, 0.2357, 0.5567], ["F", "4e", 0.1664, 0.7354, 0.0827], ["F", "4e", 0.1723, 0.6898, 0.3348], ["F", "4e", 0.3123, 0.5921, 0.8959], ["F", "4e", 0.3314, 0.5239, 0.6435], ["F", "4e", 0.4898, 0.7476, 0.7232]], "relaxed_in": "r²SCAN+U (U = 2.3 eV on Co)", "starting_structure": "a calculated one from the Materials Project"}, "values": {"band_gap_eV": 4.96, "gap_type": "direct", "valence_top_at": "Γ", "conduction_bottom_at": "Γ", "least_direct_gap_eV": 4.96, "sizes_of_the_largest_moments_within_atomic_spheres_μB": {"Co": 2.62}}, "ground_state": {"method": "r²SCAN+U", "program": "dft", "energy_above_hull_meV_per_atom": 0, "band_gap_eV": 3.8, "magnetic_order": "antiferromagnetic"}, "run_times": {"this_property": ["HSE06 single point with band energies (52 atoms, 6 k-points, bands at 7 k-points, spin-polarised): 5.8 min on 32 vCPUs (Intel Xeon)."]}}